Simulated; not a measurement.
{"formula": "Sc2O3", "space_group": "C2/m", "property": "point defect", "of": {"defect": "interstitial O"}, "method": {"name": "r²SCAN supercell at one k-point, searched from several starting structures in PBEsol, relaxed in VASP, given its energies by single points in our DFT code, corrected for its size, and set against HSE06's band edges", "program": "VASP 6.6.1 for the supercells' structures, with our DFT code for their energies, our DFT code for the band edges and the permittivity, and pydefect 0.10.1 for the correction", "known_error": "This sort of defect wasn't checked systematically, but donors' levels deeper than 0.1 eV were 0.4 eV from measured ones on average, and anion vacancies' 0.6 eV; formation energies were 0.5 eV off for Schottky and Frenkel pairs, nearly all in halides, and a like calculation of neutral oxygen vacancies was 0.8 eV off. All those tests but the oxygen vacancies' had VASP's energies for the supercells, and not our DFT code's. The cells weren't relaxed again in our DFT code, which would usually change the energies only slightly. A capture's relaxation and emission peak are more sensitive to that."}, "notes": ["Charges from +2 to −2 were calculated, in a supercell of 75 atoms whose images lie 9.5 Å apart. There, at one mean-value k-point, away from Γ, VASP relaxed 19 defect structures with PBEsol, and then, with r²SCAN, the best at each charge that the defect held. A relaxation stops, often at its first step in the second functional, once it is predicted to gain under 4 meV more in the first or 8 meV in the second, and that gain is counted. One that runs out of steps may have up to 50 meV left. The size correction (after Kumagai and Oba) uses a static permittivity of 22 to 26 by axis.", "The remaining notes are on the crystal's structure and ground state.", "The gap in r²SCAN is typically 20 to 30% too narrow, by our tests."], "caution": "Some of these results are doubtful; see the notes after them.", "values": {"host_band_gap_eV": 5.23, "stable_charges": [2, 1, 0, -2], "transition_levels": [{"charges": "+2/+1", "above_valence_band_eV": 0.81, "below_conduction_band_eV": 4.42}, {"charges": "+1/0", "above_valence_band_eV": 0.88, "below_conduction_band_eV": 4.35}, {"charges": "0/-2", "above_valence_band_eV": 2.25, "below_conduction_band_eV": 2.98}], "formation_energy_with_fermi_level_at_valence_band_top_eV": {"+2": 0.95, "+1": 1.77, "0": 2.65, "-1": 5.44, "-2": 7.14}, "formation_energy_with_fermi_level_in_mid_gap_eV": 1.92, "growth_for_these_energies": {"favours_the_defect": "most", "chemical_potentials_from_elements_at_0_K_eV": {"O": -1.1}, "in_equilibrium_with": ["O₂ gas at 1000 K and 1 bar"]}, "opposite_growth": {"chemical_potentials_from_elements_at_0_K_eV": {"O": -6.26}, "in_equilibrium_with": ["solid Sc₂O from OQMD"], "adds_to_formation_energy_eV": 5.16}, "unpaired_electrons": {"+2": 0, "+1": 1, "0": 0, "-2": 0}, "capture_of_a_carrier": {"charge_before": 1, "captures": "electron", "zero_phonon_line_eV": 4.35, "relaxation_energy_eV": 1.49, "mean_phonon_energy_meV": null, "huang_rhys_factor": null, "classical_barrier_to_nonradiative_capture_eV": null, "emission_peak_if_radiative_eV": 2.86, "emission_width_at_300_K_eV": 0.76}}, "structure": {"cell": {"a": 13.244, "b": 3.192, "c": 7.995, "beta": 100.61}, "sites": [["Sc", "4i", 0.1358, 0, 0.4867], ["Sc", "4i", 0.1917, 0, 0.1365], ["Sc", "4i", 0.4689, 0, 0.184], ["O", "2a", 0, 0, 0], ["O", "4i", 0.033, 0, 0.6586], ["O", "4i", 0.2907, 0, 0.3785], ["O", "4i", 0.3263, 0, 0.0349], ["O", "4i", 0.3741, 0, 0.7206]], "relaxed_in": "r²SCAN", "starting_structure": "a calculated one from the Open Quantum Materials Database"}, "ground_state": {"method": "r²SCAN", "program": "our DFT code", "energy_above_hull_meV_per_atom": 66, "magnetic_order": "none"}, "notes_on_the_results": {"notes": ["Aligned by the mean electrostatic potential, HSE06's valence-band top lies 0.66 eV below r²SCAN's, and its conduction-band bottom 0.50 eV above r²SCAN's, whose gap is 4.06 eV with the supercell's settings. Unless it is said below, a deep level stays put while those edges move, so its depth changes by that edge's shift.", "The formation energies and levels are from single points in our DFT code with r²SCAN, at the same k-point, on the structures that VASP relaxed: the perfect cell's and the defect's at charges of +2, +1, 0, −1 and −2. The elements' energies are our DFT code's too, as the chemical potentials are. The structures, the spins, the orbitals that decide which states count and the relaxation that follows a capture are VASP's. So are r²SCAN's own gap and band edges above, and the energy by which the perfect crystal traps a carrier, which therefore compares only roughly with the energies here.", "The level (0/−2) takes more than one electron at once (negative U), and there the charge −1 lies 0.55 eV higher.", "At a charge of −2, it has 5 Sc at 2.10 to 2.33 Å and 5 O at 2.31 to 2.45 Å. At a charge of 0, it has 1 O at 1.47 Å, and one O atom has moved 0.7 Å away from it. At a charge of +1, with one unpaired electron and 75% of the atoms' spin on two O, it has 1 O at 1.45 Å. At a charge of +2, it has 2 O at 1.48 Å.", "From its element at 0 K, whatever else that would form, it costs 1.10 eV less.", "At a charge of +1 the defect can capture an electron from the conduction-band bottom, which frees 4.35 eV. The atoms then move, and give 1.49 eV to phonons, so the emission peaks at 2.86 eV. Of that relaxation, 0.36 eV is the correction for the cell's size, mostly for the ions' polarisation beyond it. The motion and its forces are only those within the cell. By the forces that set off that motion, the phonons' mean energy is 56 meV, and so the Huang–Rhys factor is 27. That makes the band 0.68 eV wide at half its height in the cold, and 0.76 eV at 300 K. The two states' parabolas cross 1.4 eV up, which is the classical barrier to capture without light. Any error in HSE06's gap passes into these energies. The atoms' path between the two charges isn't known, so the phonons' energy, the Huang–Rhys factor and the barrier can't be trusted. The electron is taken from its band's edge, though by this method it first traps itself in this crystal, by perhaps 0.24 eV, which would lower the zero-phonon line by as much. In our tests in GaN, this method's emission peaks were 0.15 to 0.9 eV too low.", "O₂ is taken as no richer than at 1000 K and 1 bar, and all else is at 0 K. With the Fermi level less than 1.66 eV below the conduction-band bottom its energy is below zero, so it would form until it had pushed the Fermi level back.", "The charge +1 is stable by only 0.03 eV, which is within this method's error, so it may not be stable at all. Each charge's spin was chosen at a k-point that splits degenerate levels, and in PBEsol unless another came close there, so a higher one may be the true one. Only its likeliest places were calculated, so a lower one may have been missed. Only the nearest neighbours are listed, so longer bonds may be left out. HSE06 often makes so wide a gap too narrow, by a few tenths of an eV or, in the widest, by over 2 eV, so levels may lie further from one edge or both than is given, and one just inside the true gap may be missed. The edges' error also passes into the formation energies of charged states, and of those with a shallow or localised carrier.", "The remaining notes are on the crystal's structure and ground state.", "The crystal lies 66 meV per atom above another structure of this formula, a measured one (COD 4501808) in space group Ia-3."]}, "run_times": {"this_property": ["Our DFT code, r²SCAN single point, 7 runs: from 5 s (15 atoms, 60 k-points) to 1.9 min (76 atoms, 1 k-point, spin-polarised, charged cell) on 4 vCPUs (Intel Xeon), summing to 6.6 min.", "Our DFT code, HSE06 single point with band energies (15 atoms, 36 k-points, bands at 4 k-points): 59 s on 16 vCPUs (AMD EPYC).", "Our DFT code, r²SCAN single point with band energies (15 atoms, 144 k-points, bands at 4 k-points): 13 s on 4 vCPUs (Intel Xeon 6975P-C).", "Our DFT code, r²SCAN DFPT Γ-point phonons, permittivity and Born charges with their ground state (15 atoms, 60 k-points, further k-points of its own for the field's response): 23 s on 16 vCPUs (AMD EPYC).", "pydefect, finite-size charge corrections, 19 runs: 2 to 4 s each on 4 vCPUs, summing to 43 s.", "Its runs, timed or not, include those on the perfect crystal, and any on an element, but not those behind its hull of competing phases."]}}